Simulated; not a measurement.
{"formula": "Sr2CuAu4Ge3", "space_group": "P-4m2", "property": "plasma frequency and Fermi velocity", "method": {"name": "r²SCAN", "program": "The DFT code and BoltzTraP2 26.3.1", "known_error": "In our tests on 28 metals, its plasma frequencies missed the measured ones by 13% in the median and were mostly too high, most of all in the magnets Fe and FeSn, at 1.7 and 2.6 times the measured."}, "notes": ["BoltzTraP2 interpolated the bands from 252 irreducible k-points. The sums over the Fermi surface are at 300 K, without spin–orbit coupling. The plasma frequency is Drude's, unscreened. All electrons are taken to have one mean free path λ, which isn't calculated. Correlations that make electrons heavier are left out."], "structure": {"cell": {"a": 4.502, "c": 10.364}, "sites": [["Sr", "2g", 0, 0.5, 0.2474], ["Cu", "1a", 0, 0, 0], ["Au", "1c", 0.5, 0.5, 0.5], ["Au", "1d", 0, 0, 0.5], ["Au", "2g", 0, 0.5, 0.8791], ["Ge", "1b", 0.5, 0.5, 0], ["Ge", "2g", 0, 0.5, 0.6334]], "relaxed_in": "r²SCAN", "starting_structure": "a calculated one from the Alexandria database"}, "values": {"plasma_frequency_eV": 4.5, "rms_fermi_velocity_1e5_m_per_s": 6.81, "resistivity_times_mean_free_path_1e-16_ohm_m2": 17.6, "lowest_plasma_frequency_eV": 3.63, "highest_plasma_frequency_eV": 4.87, "resistivity_times_mean_free_path_along_best_axis_1e-16_ohm_m2": 14.7, "resistivity_times_mean_free_path_along_worst_axis_1e-16_ohm_m2": 29.4}, "ground_state": {"method": "r²SCAN", "program": "dft", "energy_above_hull_meV_per_atom": 18, "magnetic_order": "none"}, "notes_on_the_results": {"notes": ["The plasma frequency is 4.87 eV in the ab plane and 3.63 along c, with a root mean square of 4.50. On their own k-mesh, these sums have 0.35 states per eV and atom at the Fermi level.", "The resistivity times λ is 14.7 × 10⁻¹⁶ Ω m² in the ab plane and 29.4 along c, with a harmonic mean of 17.6."]}, "run_times": {"this_property": ["r²SCAN single point with band energies (10 atoms, 216 k-points, bands at 50 k-points): 38 s on 4 vCPUs (AMD EPYC).", "r²SCAN single point with band energies, 4 runs (10 atoms, 216 k-points): from 16 s (bands at 105 k-points) to 42 s (bands at 320 k-points) on 16 vCPUs (AMD EPYC), summing to 2.1 min.", "BoltzTraP2, band interpolation and Boltzmann transport, 3 runs (10 atoms, 6 bands): from 5 s (50 irreducible k-points) to 8 s (252 irreducible k-points) on 4 vCPUs (AMD EPYC), summing to 21 s.", "Together these used 38 vCPU-minutes."]}}